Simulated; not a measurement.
{"formula": "Li3NiCoMnO6", "space_group": "C2", "property": "the optical frequencies, with the atoms that move in each", "method": {"name": "lattice dynamics at Γ, starting from the crystal as relaxed in PBE", "program": "our DFT code", "run_in": "PBE", "as_run": ["Our DFT code calculated the vibrations at Γ by perturbation theory in PBE, for the relaxed crystal, in its magnetic order and averaged over that order's domains."], "in_general": "The harmonic frequencies at the zone centre of the primitive cell are calculated in the ground state's own method and magnetic order, for a metal or an insulator. They leave out the longitudinal shift, anharmonicity and the rest of the zone, so they can't show that a crystal is stable. Against 15 or more crystals' measurements, r²SCAN's and HSE06's highest frequency was typically 2 or 3% off, more if soft. Our DFT code gives the force constants, or VASP the forces on displaced atoms, from which our own scripts take them. The scripts impose the crystal's symmetry and the acoustic sum rule, and find the modes.", "caveats": ["The real crystal has Ni, Co and Mn mixed on one site. This is an ordered model of it."]}, "notes": ["Our DFT code calculated the vibrations at Γ by perturbation theory in PBE, for the relaxed crystal, in its magnetic order and averaged over that order's domains."], "structure": {"cell": {"a": 4.986, "b": 8.659, "c": 5.046, "beta": 109.33}, "sites": [["Li", "2a", 0, 0, 0], ["Li", "2a", 0, 0.3315, 0], ["Li", "2a", 0, 0.6718, 0], ["Ni", "2b", 0, 0.1662, 0.5], ["Co", "2b", 0, 0.8337, 0.5], ["Mn", "2b", 0, 0.5006, 0.5], ["O", "4c", 0.2234, 0.6662, 0.7258], ["O", "4c", 0.2484, 0.4909, 0.2774], ["O", "4c", 0.2479, 0.3434, 0.7216]], "relaxed_in": "PBE", "starting_structure": "a calculated one from the Materials Project"}, "values": {"lowest_optical_vibration_at_Γ_in_cm⁻¹": 174, "highest_vibration_at_Γ_without_the_longitudinal_shift_in_cm⁻¹": 564}, "notes_on_the_results": {"notes": ["Optical vibrations at Γ in cm⁻¹, each with the element that has the largest share of its kinetic energy: 174 (62% Ni), 191 (86% Li), 204 (92% Li), 243 (33% Mn), 247 (66% Ni), 260 (66% Ni), 283 (49% Li), 298 (57% Li), 302 (37% Mn), 315 (70% Li), 328 (83% Li), 347 (62% Li), 349 (68% Li), 362 (73% O), 364 (71% O), 374 (75% O), 374 (72% Li), 400 (54% Li), 417 (87% O), 418 (87% O), 424 (83% O), 442 (87% O), 453 (88% O), 463 (69% O), 468 (66% O), 476 (99% O), 478 (93% O), 492 (96% O), 504 (76% O), 505 (80% O), 525 (98% O), 527 (41% O), 564 (100% O). In a polar crystal these are the transverse frequencies.", "Each element's frequency in cm⁻¹, if one of its atoms moved in every primitive cell, all in step, with the other atoms held, as a root mean square over sites and directions: Li 322, Ni 235, Co 337, Mn 322 and O 435. The root mean square of all the frequencies at Γ, with the three acoustic ones as zero, is 378 cm⁻¹."]}, "run_times": {"this_calculation": ["Our DFT code, PBE DFPT Γ-point phonons with their ground state (24 atoms, 120 k-points, spin-polarised): 38 min on 16 vCPUs (AMD EPYC)."]}}